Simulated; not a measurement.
{"formula": "CdTcO4", "space_group": "C2/c", "property": "effective masses", "method": {"name": "r²SCAN without spin–orbit coupling or phonons, as the bare bands' conductivity masses, averaged over each edge's carriers at 300 K", "program": "The DFT code and BoltzTraP2 26.3.1"}, "notes": ["A carrier's mass is the harmonic mean over directions.", "The distance to the next band is the least at one k-point, among the states within 0.1 eV of the edge.", "The moments are held in their order, which a real crystal may have lost at 300 K. Another order, even of nearly the same energy, can halve or double a heavy mass.", "Coordinates of k are in the reciprocal axes of the conventional cell.", "The remaining notes are on the crystal's structure and ground state.", "r²SCAN can choose the wrong magnetic order, or give one to a crystal that really has none."], "caution": "Some of these results are doubtful; see the notes after them.", "structure": {"cell": {"a": 6.991, "b": 11.345, "c": 4.96, "beta": 131.66}, "sites": [["Cd", "4e", 0, 0.132, 0.25], ["Tc", "4e", 0, 0.6057, 0.25], ["O", "8f", 0.1541, 0.2995, 0.6612], ["O", "8f", 0.2376, 0.4619, 0.1837]], "relaxed_in": "r²SCAN", "starting_structure": "a calculated one from the Open Quantum Materials Database"}, "values": {"electron_mass_mₑ": 6.3, "electron_masses_by_direction_mₑ": {"at 6° from c": 2.9, "at 6° from the normal to the bc plane": 13, "along b": 19}, "electron_density_of_states_mass_mₑ": 9.5, "effective_density_of_conduction_states_at_300_K_per_cm3": 7.4e+20, "conduction_bottom_at": "near k = (0.56, 0.01, 0.05)", "distance_to_the_next_conduction_band_of_its_spin_eV": 0.23, "hole_mass_mₑ": 2.6, "hole_masses_by_direction_mₑ": {"at 8° from the normal to the ab plane": 1.4, "at 8° from a": 2.7, "along b": 30}, "hole_density_of_states_mass_mₑ": 3.4, "effective_density_of_valence_states_at_300_K_per_cm3": 1.6e+20, "valence_top_at": "zone-boundary point k = (1, 0, −0.5)", "distance_to_the_next_valence_band_of_its_spin_eV": 2.44}, "ground_state": {"method": "r²SCAN", "program": "dft", "energy_above_hull_meV_per_atom": 11, "magnetic_order": "antiferromagnetic", "kind_of_order_is_decided_in_this_method": false}, "notes_on_the_results": {"notes": ["The gap of these bands, 0.37 eV, is well under HSE06's, 1.65, but HSE06 can overstate the gaps of such compounds, so either may be the nearer.", "The real crystal may be a metal, without these band edges.", "The remaining notes are on the crystal's structure and ground state.", "The crystal's relaxation began in space group I4_1/a with 12 atoms in the primitive cell, and didn't keep that symmetry.", "The magnetic order is undecided, since the states that were compared may fill their orbitals differently.", "Without a U, the gap in r²SCAN of a compound with moments on an open d shell can be several times too narrow."], "on_the_method": {"known_error": "We have no test on magnets or on bands as narrow as its electrons', whose masses depend strongly on the functional, and whose real carriers often hop as small polarons."}}, "run_times": {"this_property": ["r²SCAN single point with band energies, 5 runs (12 atoms, 288 k-points, spin-polarised): from 36 s (bands at 1 k-point) to 2.2 min (bands at 320 k-points) on 16 vCPUs (Intel Xeon), summing to 6.5 min.", "BoltzTraP2, band interpolation and Boltzmann transport (12 atoms, 6 bands, 465 irreducible k-points): 5 s on 4 vCPUs (Intel Xeon).", "Together these used 1.7 vCPU-hours."]}}